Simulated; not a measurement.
{"formula": "Hf2MnCoIr2Al2", "space_group": "P-4m2", "property": "orbital make-up of the electronic states", "method": {"name": "r²SCAN, with Löwdin's projections of the states", "program": "our DFT code", "known_error": "In our tests on 61 crystals, our DFT code and VASP agreed within 0.05 eV on a centre and 1 point on a share nine times in ten, but another choice of orbitals often changes a share by 10 to 60% of itself, and typically moves a centre by 0.1 eV, or by 0.3 for an early metal's d and 0.7 for a metal's p."}, "notes": ["Our DFT code projects the states on free atoms' orbitals, made orthogonal by Löwdin's method, and our own script averages over energy, so counts and shares are approximate.", "A shell's centre is the mean energy of the middle 80% of its filled states, over all its element's atoms, and its marks are the means around their 10% and 90% points. Its count includes its share of the bonds, so a formally empty shell has one too.", "Energies are from the Fermi level, and states are counted down to −12 eV, or −17 for Hf 5d and Al 3p. A shell may have gaps between its marks, so its centre is a mean and needn't be a level. Weight in a distant band can pull a mark far out, and the centre too.", "Densities of states are of both spins, and are converged to about 5%, except beside narrow peaks and in dips. Those at the Fermi level are averaged over about 0.1 eV, so beside a steep edge they take in its tail.", "The rest of the states lies in shells that aren't named, such as most elements' outer s, or in no orbital, as between the atoms. Most metals' empty p shells aren't projected on, so their neighbours' counts and shares take in part of that weight.", "These states are calculated without spin–orbit coupling, which would split Hf 5d and Ir 5d.", "The remaining notes are on the crystal's structure and ground state.", "r²SCAN puts the magnetic metals Cr, Fe and Co too low in energy beside many of their compounds, so one that has been made can seem unstable, most of all where that element is among its competing phases.", "r²SCAN can give a metal moments that are too large, or that the real one lacks, and can choose the wrong order."], "values": {"filled_shells": {"Hf 5d": {"electrons_per_atom": 3.2, "centre_eV": -3.19, "lower_mark_eV": -6.1, "upper_mark_eV": -0.8}, "Mn 3d": {"electrons_per_atom": 5.6, "centre_eV": -3.22, "lower_mark_eV": -4.8, "upper_mark_eV": -1.1}, "Co 3d": {"electrons_per_atom": 7.8, "centre_eV": -2.28, "lower_mark_eV": -4.1, "upper_mark_eV": -1.1}, "Ir 5d": {"electrons_per_atom": 8.0, "centre_eV": -3.49, "lower_mark_eV": -5.2, "upper_mark_eV": -1.8}, "Al 3p": {"electrons_per_atom": 2.5, "centre_eV": -3.71, "lower_mark_eV": -6.5, "upper_mark_eV": -0.9}}, "states_at_the_fermi_level_per_eV_per_atom": 0.29, "mean_states_per_eV_per_atom_in_ranges_from_the_fermi_level": {"−1.5 to 0 eV": 0.58, "−0.3 to 0 eV": 0.28, "0 to 0.3 eV": 0.34, "0 to 1.5 eV": 0.46}, "shares_at_the_fermi_level_percent": {"Mn 3d": 25, "Hf 5d": 24, "Ir 5d": 18, "Al 3p": 14, "Co 3d": 7, "the rest": 12}, "states_at_the_fermi_level_per_eV_per_atom_of_its_element": {"Hf 5d": 0.27, "Mn 3d": 0.58, "Co 3d": 0.16, "Ir 5d": 0.2, "Al 3p": 0.16}}, "structure": {"cell": {"a": 4.395, "c": 6.344}, "sites": [["Hf", "2g", 0, 0.5, 0.2568], ["Mn", "1a", 0, 0, 0], ["Co", "1c", 0.5, 0.5, 0.5], ["Ir", "1b", 0.5, 0.5, 0], ["Ir", "1d", 0, 0, 0.5], ["Al", "2g", 0, 0.5, 0.7417]], "relaxed_in": "r²SCAN", "starting_structure": "a calculated one from the Open Quantum Materials Database"}, "ground_state": {"method": "r²SCAN", "program": "our DFT code", "energy_above_hull_meV_per_atom": 34, "magnetic_order": "ferrimagnetic"}, "notes_on_the_results": {"notes": ["Within 1.5 eV of the Fermi level the density of states, per eV and atom and averaged over about 0.1 eV, is highest (1.13) at −1.30 eV. Within 1.5 eV of the Fermi level it is lowest (0.28) at −0.05 eV."]}, "run_times": {"this_property": ["Our DFT code, r²SCAN single point with density of states (8 atoms, 384 k-points, 2,475-point k-mesh for the density of states, spin-polarised): 70 s on 16 vCPUs (AMD EPYC)."]}}